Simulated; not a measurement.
{"material": "amorphous Ge₃₀Sb₁₈Te₅₂", "nominal_atomic_percent": {"Ge": 30.0, "Sb": 18.0, "Te": 52.0}, "how_its_cells_were_made": "A learned potential (a NEP) cooled 6 melts of about 100 atoms (starting temperature 1200 K) at 0.7 to 2.1 K/ps, under 0.3 GPa, and another, PET-MAD, annealed them. VASP, in r²SCAN+rVV10 without spin, then relaxed each glass's atoms and volume at 0 K. The melts were cooled under a load, which was chosen to bring six trial glasses near their measured densities. So fast a quench leaves more disorder than a real glass has, and the composition may really crystallise or unmix.", "cell": "Number 1 of 6. One cell's values scatter about the glass's.", "atoms_in_the_cell": {"Ge": 30, "Sb": 18, "Te": 52}, "structure": {"method": "A learned potential's quench, last relaxed in r²SCAN+rVV10 by our DFT code.", "cubic_cell_side_angstrom": 14.723, "positions_angstrom": {"Ge": [[10.41, 9.15, 3.48], [12.8, 12.64, 7.81], [0.06, 9.1, 13.43], [2.28, 7.01, 5.15], [2.58, 11.16, 8.84], [1.11, 12.26, 4.7], [4.41, 3.11, 10.22], [10.04, 3.83, 4.49], [7.63, 5.07, 1.27], [9.77, 10.0, 8.26], [5.32, 3.99, 2.51], [8.38, 2.69, 11.67], [11.62, 14.48, 12.05], [6.63, 10.36, 13.97], [10.55, 6.83, 0.87], [2.1, 14.35, 10.56], [2.35, 8.0, 10.5], [4.8, 5.46, 10.98], [2.75, 3.76, 2.55], [3.3, 11.6, 12.88], [13.66, 5.88, 11.87], [13.56, 14.43, 0.52], [1.75, 2.63, 4.54], [4.91, 11.57, 5.99], [12.33, 2.54, 10.31], [10.55, 4.1, 13.23], [8.44, 2.2, 7.46], [13.51, 5.22, 6.42], [7.57, 13.12, 11.96], [12.3, 13.06, 3.91]], "Sb": [[6.8, 3.32, 14.09], [3.69, 8.09, 0.02], [13.3, 9.05, 9.37], [8.59, 11.15, 3.5], [14.22, 7.62, 1.45], [11.34, 8.0, 7.36], [5.14, 14.39, 8.78], [12.41, 9.66, 5.26], [8.12, 6.67, 7.06], [5.39, 5.7, 7.6], [7.2, 10.89, 7.98], [3.75, 0.67, 4.83], [10.16, 12.24, 0.09], [8.06, 1.08, 3.12], [3.2, 1.78, 13.59], [0.57, 1.36, 7.81], [4.38, 11.84, 2.27], [14.21, 1.71, 3.43]], "Te": [[1.91, 2.38, 10.93], [1.45, 4.57, 6.32], [12.91, 1.67, 13.47], [7.39, 4.95, 10.59], [2.39, 14.05, 2.68], [13.87, 14.54, 5.55], [10.49, 12.22, 5.68], [1.66, 13.86, 13.18], [6.02, 1.16, 11.29], [6.64, 2.97, 4.64], [3.18, 10.23, 4.32], [9.91, 1.31, 9.73], [8.84, 6.32, 13.67], [12.72, 12.31, 13.6], [13.96, 11.41, 2.73], [5.49, 1.54, 1.14], [4.85, 2.82, 7.66], [9.9, 4.5, 7.36], [10.01, 1.24, 5.35], [13.91, 7.49, 4.31], [12.4, 8.28, 12.11], [9.27, 14.66, 13.6], [3.47, 8.81, 8.08], [8.83, 10.63, 12.55], [1.23, 2.87, 0.56], [14.17, 14.28, 9.69], [11.29, 5.0, 10.78], [4.97, 11.98, 10.24], [12.85, 2.8, 7.65], [2.17, 10.47, 0.49], [11.3, 11.46, 9.88], [4.37, 4.7, 13.56], [7.14, 9.59, 5.35], [1.52, 6.82, 13.28], [12.62, 5.32, 0.24], [6.09, 13.26, 4.17], [0.19, 6.58, 9.41], [12.79, 4.09, 4.01], [6.63, 9.38, 1.67], [1.13, 10.45, 11.17], [8.23, 8.13, 9.56], [2.05, 6.3, 2.48], [9.38, 6.77, 3.3], [11.18, 14.45, 2.02], [2.77, 13.57, 6.89], [5.82, 12.86, 14.1], [11.59, 9.24, 1.1], [7.56, 13.73, 7.48], [4.94, 6.28, 4.88], [0.01, 10.82, 7.13], [5.06, 8.92, 12.38], [9.52, 3.05, 1.63]]}}, "density": {"method": "The volume that VASP's r²SCAN+rVV10 gave after the learned potential's quench.", "known_error": "It was about 4% under the measured density in 32 chalcogenide glasses and films.", "g_per_cm3": 5.73}, "thermal_conductivity": {"method": "Calculated by the harmonic theory of Allen and Feldman, in r²SCAN+rVV10 without spin, by our plane-wave PAW DFT code. That relaxed the cell's atoms again at its volume, to 0.003 eV/Å, and found its force constants by perturbation theory, at 300 eV and Γ. They were interpolated to 4×4×4 wavevectors. The long-ranged forces of the Born charges are left out in this cell, where the filled and empty levels at that k-point, which may be a defect's, lie within 0.5 eV, and the levels there are smeared by 0.05 eV. A mode's diffusivity sums its couplings to the others by the heat flux, and we gave that sum's delta function a Gaussian's standard deviation of 0.29 meV, which is four spacings of the lower half of the modes. The modes have Bose–Einstein statistics, and the structure is frozen at every temperature. Anharmonicity, the long free paths of sound waves, any electrons' heat and a film's interfaces are left out.", "known_error": "It usually reads low, and it failed its check on changes. For about 35 chalcogenide glasses and films at room temperature, it gave a median of about 0.75 of the measured value, and 0.6 to 1.15 for eight in ten. Most bulk selenides read about 0.7, as did Ge₂Sb₂Te₅, the best-measured film, while one laboratory's films and two Te-rich glasses mostly read high. It followed the changes among bulk Ge–Ga–Se glasses, but among like tellurides it did worse than assuming none. Other temperatures are unchecked, and many such glasses soften or crystallise below 600 K.", "at_300_k_w_per_m_k": 0.165, "along_x_y_and_z_at_300_k_w_per_m_k": [0.172, 0.154, 0.17], "by_temperature_w_per_m_k": {"100 K": 0.154, "150 K": 0.16, "200 K": 0.163, "250 K": 0.164, "300 K": 0.165, "400 K": 0.166, "500 K": 0.166, "600 K": 0.166}}, "notes_on_the_results": {"remarks": ["5 of the 6 melts showed Bragg peaks at first, and ended amorphous only when cooled again, faster."]}, "run_times": ["r²SCAN+rVV10 relaxation, perturbation theory and Allen–Feldman sums in our DFT code (100 atoms): 1,058 s on 16 vCPUs (AMD EPYC)."]}